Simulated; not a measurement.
{"formula": "BaSr2Y6O12", "space_group": "P-6", "property": "phonon spectrum", "method": {"name": "harmonic phonons by finite displacements in r²SCAN", "program": "The DFT code for the forces and phonopy 4.13 for the interpolation, with our own scripts for the force constants and sums", "known_error": "In our tests of r²SCAN on insulators without moments, the highest optical frequency at Γ, without any longitudinal shift, was typically 1.3% from the measured one (91 crystals) and the entropy at 298 K 1.2% (62), with nine in ten within about 6 and 4%, but one soft polar mode was 30% too low."}, "notes": ["The force constants are from frozen waves at 4 distinct wavevectors, on a superlattice that is at least 6 Å across.", "The LO–TO splitting is from Born charges and ε∞ found by perturbation theory with r²SCAN.", "The optical frequencies at Γ are without the shift of the longitudinal modes.", "On a superlattice under 10 Å across the displacements may be off by 5% or more, since it has few of the long waves on which they rest.", "The sums over the modes are given whether or not the crystal survives to each temperature, and leave out anharmonicity and thermal expansion.", "An instability between the calculated wavevectors could be missed, as could a weak one to a uniform strain.", "The Debye temperature is that of a Debye spectrum with the same mean frequency, and can lie far from the usual one, which rests on the sound waves.", "The dispersion's lines are in the reciprocal axes of the conventional cell, and run from Γ up to the wave that doubles the primitive cell. A point with * is interpolated, which is least sure for the lowest branches, and can make a real mode imaginary. At ζ = 0 the longitudinal modes have their shift for that direction. On a superlattice under 10 Å across, a low mode with * can be off by half or more, as one was in our test of HfVGe.", "The remaining notes are on the crystal's structure and ground state.", "The gap in r²SCAN is typically 20 to 30% too narrow, by our tests."], "structure": {"cell": {"a": 10.29, "c": 3.437}, "sites": [["Ba", "1a", 0, 0, 0], ["Sr", "1c", "1/3", "2/3", 0], ["Sr", "1f", "2/3", "1/3", 0.5], ["Y", "3j", 0.3481, 0.0016, 0], ["Y", "3k", 0.0022, 0.6552, 0.5], ["O", "3j", 0.1153, 0.806, 0], ["O", "3j", 0.5219, 0.3932, 0], ["O", "3k", 0.1232, 0.5197, 0.5], ["O", "3k", 0.2798, 0.1011, 0.5]], "relaxed_in": "r²SCAN", "starting_structure": "a calculated one from the Materials Project"}, "values": {"has_imaginary_modes": false, "highest_frequency_cm-1": 618, "optical_frequencies_at_gamma_cm-1": [39, 77, 77, 94, 94, 96, 101, 101, 108, 112, 112, 112, 114, 114, 119, 134, 152, 152, 155, 204, 204, 204, 213, 220, 220, 267, 269, 269, 278, 278, 284, 284, 307, 307, 310, 310, 317, 328, 341, 341, 349, 353, 359, 359, 389, 409, 409, 411, 411, 412, 427, 427, 458, 489, 500, 548, 548, 585, 603, 603], "highest_longitudinal_frequency_at_gamma_cm-1": 614, "frequencies_at_zone_boundary_cm-1": {"M": [35, 49, 58, 58, 63, 72, 79, 91, 93, 100, 102, 106, 108, 118, 118, 120, 126, 128, 143, 154, 155, 172, 177, 186, 206, 208, 215, 225, 239, 260, 272, 276, 281, 291, 307, 312, 313, 316, 324, 335, 340, 345, 353, 358, 359, 359, 383, 393, 404, 411, 411, 412, 417, 427, 452, 489, 496, 543, 546, 568, 585, 601, 617], "L": [55, 56, 102, 105, 107, 112, 132, 139, 142, 143, 154, 155, 159, 160, 166, 168, 169, 176, 178, 194, 198, 207, 209, 218, 221, 222, 231, 259, 264, 265, 268, 270, 274, 310, 317, 319, 319, 325, 330, 337, 352, 354, 356, 357, 363, 394, 399, 401, 401, 408, 413, 426, 427, 435, 444, 445, 453, 527, 530, 533, 535, 541, 546], "A": [56, 56, 103, 103, 106, 106, 131, 138, 142, 147, 157, 157, 159, 159, 161, 168, 168, 176, 176, 194, 200, 215, 215, 220, 220, 220, 222, 262, 265, 265, 268, 272, 272, 312, 312, 320, 320, 325, 333, 333, 348, 351, 353, 353, 369, 396, 396, 396, 396, 421, 421, 421, 426, 432, 432, 452, 458, 532, 534, 534, 536, 538, 538]}, "dispersion_cm-1": {"(ζ, 0, 0)": {"ζ = 0": [0, 0, 0, 39, 77, 77, 94, 96, 101, 101, 108, 112, 112, 112, 112, 114, 119, 125, 134, 152, 155, 155, 204, 204, 205, 213, 220, 220, 267, 269, 270, 278, 284, 284, 289, 307, 310, 310, 317, 328, 340, 341, 349, 353, 359, 359, 388, 389, 409, 411, 411, 412, 425, 427, 458, 489, 500, 538, 548, 569, 585, 603, 614], "ζ = 1/4*": [29, 30, 41, 52, 67, 77, 86, 87, 96, 100, 106, 108, 113, 114, 116, 119, 120, 132, 132, 149, 160, 176, 182, 192, 197, 212, 224, 230, 247, 262, 269, 280, 282, 288, 304, 307, 311, 313, 325, 327, 340, 343, 352, 353, 359, 359, 386, 392, 405, 411, 411, 412, 423, 427, 455, 489, 498, 540, 547, 569, 585, 602, 616], "ζ = 1/2": [35, 49, 58, 58, 63, 72, 79, 91, 93, 100, 102, 106, 108, 118, 118, 120, 126, 128, 143, 154, 155, 172, 177, 186, 206, 208, 215, 225, 239, 260, 272, 276, 281, 291, 307, 312, 313, 316, 324, 335, 340, 345, 353, 358, 359, 359, 383, 393, 404, 411, 411, 412, 417, 427, 452, 489, 496, 543, 546, 568, 585, 601, 617]}, "(ζ, ζ, 0)": {"ζ = 0": [0, 0, 0, 39, 77, 77, 94, 96, 101, 101, 108, 112, 112, 112, 112, 114, 119, 125, 134, 152, 155, 155, 204, 204, 205, 213, 220, 220, 267, 269, 270, 278, 284, 284, 289, 307, 310, 310, 317, 328, 340, 341, 349, 353, 359, 359, 388, 389, 409, 411, 411, 412, 425, 427, 458, 489, 500, 538, 548, 569, 585, 603, 614], "ζ = 1/3*": [35, 41, 58, 58, 67, 68, 79, 86, 96, 102, 107, 107, 113, 118, 122, 125, 126, 128, 139, 144, 156, 163, 174, 188, 212, 212, 225, 227, 228, 244, 273, 275, 280, 306, 307, 308, 313, 317, 323, 337, 342, 345, 353, 359, 359, 362, 377, 392, 407, 411, 411, 412, 415, 426, 452, 489, 495, 543, 547, 565, 587, 601, 618], "ζ = 1/2": [35, 49, 58, 58, 63, 72, 79, 91, 93, 100, 102, 106, 108, 118, 118, 120, 126, 128, 143, 154, 155, 172, 177, 186, 206, 208, 215, 225, 239, 260, 272, 276, 281, 291, 307, 312, 313, 316, 324, 335, 340, 345, 353, 358, 359, 359, 383, 393, 404, 411, 411, 412, 417, 427, 452, 489, 496, 543, 546, 568, 585, 601, 617]}, "(0, 0, ζ)": {"ζ = 0": [0, 0, 0, 42, 77, 77, 94, 94, 96, 101, 101, 108, 112, 112, 112, 114, 114, 119, 135, 152, 152, 155, 204, 204, 204, 213, 220, 220, 269, 269, 278, 278, 284, 284, 307, 307, 310, 310, 317, 327, 341, 341, 349, 351, 359, 359, 389, 398, 409, 409, 411, 411, 427, 427, 458, 489, 500, 548, 548, 579, 585, 603, 603], "ζ = 1/4*": [57, 57, 83, 83, 97, 109, 109, 114, 118, 118, 121, 142, 144, 144, 155, 162, 171, 171, 180, 193, 193, 198, 204, 212, 212, 218, 223, 223, 243, 243, 260, 260, 294, 299, 299, 320, 320, 321, 343, 343, 346, 352, 358, 358, 373, 373, 395, 395, 404, 414, 414, 426, 435, 441, 441, 449, 470, 532, 532, 548, 562, 562, 567], "ζ = 1/2": [56, 56, 103, 103, 106, 106, 131, 138, 142, 147, 157, 157, 159, 159, 161, 168, 168, 176, 176, 194, 200, 215, 215, 220, 220, 220, 222, 262, 265, 265, 268, 272, 272, 312, 312, 320, 320, 325, 333, 333, 348, 351, 353, 353, 369, 396, 396, 396, 396, 421, 421, 421, 426, 432, 432, 452, 458, 532, 534, 534, 536, 538, 538]}}, "density_of_states": {"bin_width_cm-1": 40, "percent_of_modes": [0, 5, 9, 11, 10, 9, 6, 7, 11, 7, 10, 4, 1, 7, 2, 0]}, "mean_frequency_cm-1": 283, "mean_frequency_by_element_cm-1": {"Ba": 86, "Sr": 149, "Y": 194, "O": 366}, "debye_temperature_of_the_mean_frequency_K": 542, "widest_gap_cm-1": 26, "branch_groups": [{"branches": 57, "range_cm-1": [0, 500], "kinetic_energy_percent": {"O": 53, "Y": 31, "Sr": 10}}, {"branches": 6, "range_cm-1": [526, 618], "kinetic_energy_percent": {"O": 95}}], "zero_point_energy_meV_per_atom": 52.6, "vibrational_free_energy_meV_per_atom": {"50 K": 52, "100 K": 50, "200 K": 39, "298 K": 19, "600 K": -81, "1000 K": -272}, "vibrational_entropy_J_per_K_mol_atoms": {"50 K": 1.7, "100 K": 6.2, "200 K": 15.7, "298 K": 23.4, "600 K": 39.2, "1000 K": 51.6}, "isochoric_heat_capacity_J_per_K_mol_atoms": {"50 K": 3.7, "100 K": 9.7, "200 K": 17.6, "298 K": 20.9, "600 K": 23.8, "1000 K": 24.5}, "isochoric_specific_heat_at_298_K_J_per_g_K": 0.423, "mean_on_site_force_constant_N_per_m": {"Ba": 82, "Sr": 134, "Y": 238, "O": 140}, "rms_displacement_along_one_axis_at_298_K_Å": {"Ba": 0.108, "Sr": 0.079, "Y": 0.067, "O": 0.087}, "rms_displacement_along_one_axis_at_0_K_Å": {"Ba": 0.042, "Sr": 0.039, "Y": 0.035, "O": 0.059}, "rms_displacement_by_axis_at_298_K_Å": {"Ba": {"c": 0.103, "perpendicular to c": 0.111}, "Sr": {"c": 0.071, "perpendicular to c": 0.082}, "Y": {"c": 0.061, "perpendicular to c": 0.069}, "O": {"c": 0.075, "perpendicular to c": 0.093}}}, "ground_state": {"method": "r²SCAN", "program": "dft", "energy_above_hull_meV_per_atom": 16, "magnetic_order": "none"}, "notes_on_the_results": {"notes": ["The zone's boundary is listed only where a wave doubles the cell. The softest mode there has 98% of its kinetic energy on Ba, and moves the atoms mostly along c. Ba moves furthest."]}, "run_times": {"this_property": ["r²SCAN single point (21 atoms, 96 k-points): 35 s on 4 vCPUs (AMD EPYC).", "r²SCAN single point, 115 runs: from 14 s (21 atoms, 96 k-points) to 45 s (42 atoms, 48 k-points) on 16 vCPUs (AMD EPYC), summing to 56 min.", "r²SCAN DFPT permittivity and Born charges with their ground state (21 atoms, 63 k-points, further k-points of its own for the field's response): 24 s on 16 vCPUs (AMD EPYC).", "phonopy, phonon spectrum and thermal properties from given force constants (21 atoms): 8 s on 4 vCPUs (Intel Xeon).", "phonopy, phonon density of states from given force constants (21 atoms): 5 s on 4 vCPUs (Intel Xeon).", "phonopy, phonon dispersion from given force constants (21 atoms): 2 s on 4 vCPUs (Intel Xeon).", "Together these used 15 vCPU-hours."]}}